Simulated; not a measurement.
{"formula": "CdZn4Te4Se", "space_group": "Imm2", "property": "point defect", "of": {"defect": "N on Te's site", "site": ["Te", "4d", 0, 0.3027, 0.2844]}, "method": {"name": "r²SCAN+rVV10 supercell at one k-point, searched from several starting structures in PBEsol, corrected for its size, and set against HSE06's band edges", "program": "VASP 6.6.1, with our DFT code for the band edges and the permittivity, and pydefect 0.10.1 for the correction", "known_error": "Twenty-four acceptors' levels were 0.26 eV from measured ones on average, and mostly too deep; formation energies were 0.5 eV off for Schottky and Frenkel pairs, nearly all in halides, and a like calculation of neutral oxygen vacancies was 0.8 eV off."}, "notes": ["Charges from +1 to −1 were calculated, in a supercell of 50 atoms whose images lie 10.5 Å apart. There, at one mean-value k-point, away from Γ, VASP relaxed nine defect structures with PBEsol, and then, with r²SCAN+rVV10, the best at each charge that the defect held. A relaxation stops, often at its first step in the second functional, once it is predicted to gain under 4 meV more in the first or 8 meV in the second, and that gain is counted. One that runs out of steps may have up to 50 meV left. The size correction (after Kumagai and Oba) uses a static permittivity of 10.3. Of two sites it is on the one that is lowest at a charge of −1, by 0.05 eV in PBEsol. Its other charges were started only there, and on another site its levels may differ.", "N₂ is taken as no richer than at 1000 K and 1 bar, and all else is at 0 K.", "Only the nearest neighbours are listed, so longer bonds may be left out.", "The remaining notes are on the crystal's structure and ground state.", "The gap in r²SCAN+rVV10 is typically 20 to 30% too narrow, by our tests.", "With spin–orbit coupling a gap in r²SCAN+rVV10 is usually too narrow, so it needn't be nearer the real one than the gap without."], "structure": {"cell": {"a": 4.304, "b": 21.417, "c": 6.097}, "sites": [["Cd", "2a", 0, 0, 0], ["Zn", "4d", 0, 0.2029, 0.0334], ["Zn", "4d", 0, 0.4032, 0.0313], ["Te", "4d", 0, 0.1029, 0.2845], ["Te", "4d", 0, 0.3027, 0.2844], ["Se", "2b", 0, 0.5, 0.2459]], "relaxed_in": "r²SCAN+rVV10", "starting_structure": "a calculated one, made by putting other elements into a structure from the Materials Project or the Crystallography Open Database and relaxing it with the learned potential PET-OMat"}, "values": {"host_band_gap_eV": 2.03, "stable_charges": [0, -1], "transition_levels": [{"charges": "0/-1", "above_valence_band_eV": 0.04, "below_conduction_band_eV": 1.98, "kind": "shallow acceptor"}], "formation_energy_with_fermi_level_at_valence_band_top_eV": {"0": 2.79, "-1": 2.84}, "formation_energy_with_fermi_level_in_mid_gap_eV": 1.82, "growth_for_these_energies": {"favours_the_defect": "most", "chemical_potentials_from_elements_at_0_K_eV": {"N": -1.03, "Te": -1.03}, "in_equilibrium_with": ["the phases into which the crystal would decompose, in its place", "elemental Cd", "N₂ gas at 1000 K and 1 bar", "solid CdTe from the Materials Project"]}}, "ground_state": {"method": "r²SCAN+rVV10", "program": "our DFT code", "energy_above_hull_meV_per_atom": 13, "magnetic_order": "none"}, "notes_on_the_results": {"notes": ["Aligned by the mean electrostatic potential, HSE06's valence-band top lies 0.26 eV below r²SCAN+rVV10's, and its conduction-band bottom 0.21 eV above r²SCAN+rVV10's, whose gap is 1.56 eV with the supercell's settings. These values leave out spin–orbit coupling, which narrows the ground state's gap by 0.23 eV. Unless it is said below, a deep level stays put while those edges move, so its depth changes by that edge's shift.", "The level (0/−1) is shallow: no deeper state of its hole was found by a search that began in PBEsol, and a hydrogen-like model with a calculated band mass of 0.35 free-electron masses binds it by roughly 0.045 eV.", "At a charge of −1, it has 4 Zn at 1.98 Å, where Te had 4 Zn at 2.64 Å.", "These energies put the crystal 13 meV per atom above its competing phases of other formulas, which is within the functional's error, so it is taken as level with them, which narrows the chemical potentials' range or fixes them."]}, "run_times": {"this_property": ["Our DFT code, r²SCAN single point, 2 runs (10 atoms): 8 s (36 k-points) and 19 s (200 k-points) on 4 vCPUs (AMD EPYC 9R45).", "Our DFT code, r²SCAN single point with band energies, 2 runs (10 atoms, 36 k-points): 14 s (bands at 4 k-points) and 42 s (bands at 60 k-points) on 4 vCPUs (Intel Xeon).", "Our DFT code, HSE06 single point (10 atoms, 48 k-points): 87 s on 16 vCPUs (AMD EPYC).", "Our DFT code, r²SCAN single point with band energies (10 atoms, 100 k-points, bands at 4 k-points): 13 s on 4 vCPUs (AMD EPYC).", "Our DFT code, r²SCAN DFPT Γ-point phonons, permittivity and Born charges with their ground state (10 atoms, 64 k-points, 432-point k-mesh for the density and further k-points of its own for the field's response): 2.0 min on 16 vCPUs (AMD EPYC).", "pydefect, finite-size charge corrections, 8 runs: 2 to 3 s each on 4 vCPUs, summing to 17 s.", "Its runs, timed or not, include those on the perfect crystal, and any on an element, but not those behind its hull of competing phases."]}}